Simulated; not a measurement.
{"material": "amorphous Sc₀.₇Hf₀.₃O₁N₀.₄₃ on 4H-SiC", "family": "amorphous insulators on GaN and silicon carbide", "design": {"channel": "4H-SiC", "host": "Sc", "guest": "Hf", "share": 0.3, "nitrogen": 0.3}, "what": "one periodic stack of amorphous Sc₀.₇Hf₀.₃O₁N₀.₄₃ and 4H-SiC(0001), with two interfaces", "formula": "Hf12Sc28C120H24N20O48Si120", "method": "Quenched from the melt with the learned potential PET-MAD, and partly relaxed in r²SCAN with the channel's inner planes held. The barriers use this stack's line-up, HSE06 edges for the channel, and dielectric-dependent PBE0 edges for the vibrating glass. The channel is two mirrored halves, whose backs are capped with hydrogen and face each other across a gap.", "check_against_measurements": {"summary": "Barriers for holes were compared with 18 photoemission values from three groups, mostly of simple oxides on GaN. A change of insulator within one group's values was 0.63 eV off, against 1.03 eV for predicting no change, but among the metal oxides alone it was hardly better than predicting no change. Barriers for electrons failed the same check (1.6 eV off, no better than no change), and oxynitrides, the interface's own dipole and the other properties are unchecked.", "properties": {"barrier for holes": {"bar": "missed, with an error in a change of 0.63 eV, where 0.5 was allowed and predicting no change gives 1.03", "least_change_taken_as_resolved": "0.65 eV"}}, "failed": {"barrier for electrons": "an error in a change of 1.63 eV, against a bar of 0.50 and 1.60 for predicting no change"}}, "known_limit": "Against 12 measured cases on GaN and SiC, ten of this method's conduction edges were within about 0.8 eV, as often high as low. MgO's was about 3 eV too low, and that of an oxide of Al and Ti 1.5 eV too high. So a change in the barrier for electrons between insulators was no better than predicting none.", "caveats": ["By our own rule, a cell is partly crystallised if its cations' strongest Bragg peak is over half a perfect crystal's. Glassy ones have 0.15 to 0.4 of it, and some lie between.", "The hybrid's gaps of these glasses can miss those of real films by about 2 eV either way. Silica's is 9.9 eV against a measured 8.9 (Afanas'ev and Stesmans, 2000), and MgO's barriers on GaN are 2.3 eV for holes and 0.1 for electrons, against a measured 1.2 and 2.8 (Supardan and colleagues, 2019)."], "quench_ps": 13.8, "partly_crystallised": false, "strongest_bragg_peak_of_the_cations": 0.217, "barriers_ev": {"electrons": 0.232, "holes": 0.857}, "r2scan_gap_at_one_k_point_ev": 1.296, "largest_force_left_ev_angstrom": 0.025, "structure_from_learned_potential": {"lattice_angstrom": [[9.228, 5.328, 0.0], [-9.228, 5.328, 0.0], [0.0, 0.0, 44.044]], "sites_fractional": [["Si", 0.998, 0.503, 0.6234], ["Si", 0.1687, 0.8338, 0.621], ["Si", 0.9986, 0.9995, 0.622], ["Si", 0.1688, 0.3372, 0.6229], ["Si", 0.3378, 0.6676, 0.6228], ["Si", 0.3309, 0.1653, 0.6205], ["Si", 0.5001, 0.4967, 0.6229], ["Si", 0.6664, 0.8368, 0.6224], ["Si", 0.5014, 0.0013, 0.6224], ["Si", 0.6691, 0.3369, 0.6238], ["Si", 0.8333, 0.6696, 0.6233], ["Si", 0.8363, 0.1694, 0.622], ["C", 0.1674, 0.6659, 0.6087], ["C", 0.3348, 0.0006, 0.6074], ["C", 0.1645, 0.1678, 0.6083], ["C", 0.3353, 0.4998, 0.6081], ["C", 0.5015, 0.8359, 0.6078], ["C", 0.5008, 0.3319, 0.6082], ["C", 0.6653, 0.6678, 0.6091], ["C", 0.8341, 0.0014, 0.6079], ["C", 0.6683, 0.1693, 0.609], ["C", 0.8331, 0.5025, 0.6086], ["C", 0.0012, 0.8345, 0.608], ["C", 0.0019, 0.3374, 0.6087], ["Si", 0.1664, 0.666, 0.5653], ["Si", 0.3338, 1.0, 0.5647], ["Si", 0.1659, 0.167, 0.565], ["Si", 0.3337, 0.4999, 0.5653], ["Si", 0.5003, 0.8337, 0.5651], ["Si", 0.5005, 0.3333, 0.5651], ["Si", 0.666, 0.6667, 0.5656], ["Si", 0.8333, 0.0001, 0.565], ["Si", 0.6668, 0.1673, 0.5655], ["Si", 0.8332, 0.5003, 0.5655], ["Si", 0.9999, 0.8333, 0.565], ["Si", 0.0005, 0.3345, 0.5654], ["C", 0.1667, 0.5, 0.5509], ["C", 0.3333, 0.8333, 0.5509], ["C", 0.1667, 1.0, 0.5509], ["C", 0.3333, 0.3333, 0.5509], ["C", 0.5, 0.6667, 0.5509], ["C", 0.5, 0.1667, 0.5509], ["C", 0.6667, 0.5, 0.5509], ["C", 0.8333, 0.8333, 0.5509], ["C", 0.6667, 1.0, 0.5509], ["C", 0.8333, 0.3333, 0.5509], ["C", 0.0, 0.6667, 0.5509], ["C", 0.0, 0.1667, 0.5509], ["Si", 0.1667, 0.5, 0.5079], ["Si", 0.3333, 0.8333, 0.5079], ["Si", 0.1667, 1.0, 0.5079], ["Si", 0.3333, 0.3333, 0.5079], ["Si", 0.5, 0.6667, 0.5079], ["Si", 0.5, 0.1667, 0.5079], ["Si", 0.6667, 0.5, 0.5079], ["Si", 0.8333, 0.8333, 0.5079], ["Si", 0.6667, 1.0, 0.5079], ["Si", 0.8333, 0.3333, 0.5079], ["Si", 0.0, 0.6667, 0.5079], ["Si", 0.0, 0.1667, 0.5079], ["C", 0.1667, 0.6667, 0.4935], ["C", 0.3333, 0.0, 0.4935], ["C", 0.1667, 0.1667, 0.4935], ["C", 0.3333, 0.5, 0.4935], ["C", 0.5, 0.8333, 0.4935], ["C", 0.5, 0.3333, 0.4935], ["C", 0.6667, 0.6667, 0.4935], ["C", 0.8333, 0.0, 0.4935], ["C", 0.6667, 0.1667, 0.4935], ["C", 0.8333, 0.5, 0.4935], ["C", 0.0, 0.8333, 0.4935], ["C", 0.0, 0.3333, 0.4935], ["Si", 0.1667, 0.6667, 0.4507], ["Si", 0.3333, 0.0, 0.4507], ["Si", 0.1667, 0.1667, 0.4507], ["Si", 0.3333, 0.5, 0.4507], ["Si", 0.5, 0.8333, 0.4507], ["Si", 0.5, 0.3333, 0.4507], ["Si", 0.6667, 0.6667, 0.4507], ["Si", 0.8333, 0.0, 0.4507], ["Si", 0.6667, 0.1667, 0.4507], ["Si", 0.8333, 0.5, 0.4507], ["Si", 0.0, 0.8333, 0.4507], ["Si", 0.0, 0.3333, 0.4507], ["C", 1.0, 0.5, 0.4365], ["C", 0.1667, 0.8333, 0.4365], ["C", 0.0, 0.0, 0.4365], ["C", 0.1667, 0.3333, 0.4365], ["C", 0.3333, 0.6667, 0.4365], ["C", 0.3333, 0.1667, 0.4365], ["C", 0.5, 0.5, 0.4365], ["C", 0.6667, 0.8333, 0.4365], ["C", 0.5, 1.0, 0.4365], ["C", 0.6667, 0.3333, 0.4365], ["C", 0.8333, 0.6667, 0.4365], ["C", 0.8333, 0.1667, 0.4365], ["Si", 1.0, 0.5, 0.3935], ["Si", 0.1667, 0.8333, 0.3935], ["Si", 0.0, 0.0, 0.3935], ["Si", 0.1667, 0.3333, 0.3935], ["Si", 0.3333, 0.6667, 0.3935], ["Si", 0.3333, 0.1667, 0.3935], ["Si", 0.5, 0.5, 0.3935], ["Si", 0.6667, 0.8333, 0.3935], ["Si", 0.5, 1.0, 0.3935], ["Si", 0.6667, 0.3333, 0.3935], ["Si", 0.8333, 0.6667, 0.3935], ["Si", 0.8333, 0.1667, 0.3935], ["C", 0.1667, 0.6667, 0.3792], ["C", 0.3333, 0.0, 0.3792], ["C", 0.1667, 0.1667, 0.3792], ["C", 0.3333, 0.5, 0.3792], ["C", 0.5, 0.8333, 0.3792], ["C", 0.5, 0.3333, 0.3792], ["C", 0.6667, 0.6667, 0.3792], ["C", 0.8333, 0.0, 0.3792], ["C", 0.6667, 0.1667, 0.3792], ["C", 0.8333, 0.5, 0.3792], ["C", 0.0, 0.8333, 0.3792], ["C", 0.0, 0.3333, 0.3792], ["H", 0.1667, 0.6667, 0.3549], ["H", 0.3333, 0.0, 0.3549], ["H", 0.1667, 0.1667, 0.3549], ["H", 0.3333, 0.5, 0.3549], ["H", 0.5, 0.8333, 0.3549], ["H", 0.5, 0.3333, 0.3549], ["H", 0.6667, 0.6667, 0.3549], ["H", 0.8333, 0.0, 0.3549], ["H", 0.6667, 0.1667, 0.3549], ["H", 0.8333, 0.5, 0.3549], ["H", 0.0, 0.8333, 0.3549], ["H", 0.0, 0.3333, 0.3549], ["Si", 0.0027, 0.5061, 0.997], ["Si", 0.1681, 0.8368, 0.9998], ["Si", 0.9966, 0.0023, 0.9977], ["Si", 0.1666, 0.3398, 0.9966], ["Si", 0.3331, 0.671, 0.0005], ["Si", 0.3335, 0.1723, 0.9992], ["Si", 0.5031, 0.5079, 0.9975], ["Si", 0.6648, 0.84, 0.0015], ["Si", 0.5011, 0.0054, 0.0004], ["Si", 0.6687, 0.3374, 0.9997], ["Si", 0.8346, 0.6727, 0.002], ["Si", 0.8329, 0.1708, 0.9994], ["C", 0.1669, 0.6702, 0.0143], ["C", 0.3339, 0.0059, 0.0142], ["C", 0.1657, 0.1712, 0.0129], ["C", 0.3342, 0.5034, 0.0132], ["C", 0.4981, 0.8372, 0.0153], ["C", 0.501, 0.3385, 0.0131], ["C", 0.6661, 0.6718, 0.0148], ["C", 0.8333, 0.0038, 0.0145], ["C", 0.6673, 0.1715, 0.0148], ["C", 0.8348, 0.5038, 0.0142], ["C", 0.002, 0.839, 0.0145], ["C", 0.0014, 0.3388, 0.0133], ["Si", 0.1661, 0.6666, 0.0568], ["Si", 0.3339, 0.0012, 0.0569], ["Si", 0.1661, 0.1676, 0.0561], ["Si", 0.3331, 0.4999, 0.0563], ["Si", 0.4995, 0.8344, 0.0576], ["Si", 0.4999, 0.3343, 0.0564], ["Si", 0.666, 0.6671, 0.0571], ["Si", 0.8341, 0.0009, 0.0569], ["Si", 0.6663, 0.1671, 0.0571], ["Si", 0.834, 0.5002, 0.0568], ["Si", 0.0007, 0.8349, 0.0569], ["Si", 0.0008, 0.3346, 0.0561], ["C", 0.1667, 0.5, 0.0713], ["C", 0.3333, 0.8333, 0.0713], ["C", 0.1667, 1.0, 0.0713], ["C", 0.3333, 0.3333, 0.0713], ["C", 0.5, 0.6667, 0.0713], ["C", 0.5, 0.1667, 0.0713], ["C", 0.6667, 0.5, 0.0713], ["C", 0.8333, 0.8333, 0.0713], ["C", 0.6667, 1.0, 0.0713], ["C", 0.8333, 0.3333, 0.0713], ["C", 0.0, 0.6667, 0.0713], ["C", 0.0, 0.1667, 0.0713], ["Si", 0.1667, 0.5, 0.1143], ["Si", 0.3333, 0.8333, 0.1143], ["Si", 0.1667, 1.0, 0.1143], ["Si", 0.3333, 0.3333, 0.1143], ["Si", 0.5, 0.6667, 0.1143], ["Si", 0.5, 0.1667, 0.1143], ["Si", 0.6667, 0.5, 0.1143], ["Si", 0.8333, 0.8333, 0.1143], ["Si", 0.6667, 1.0, 0.1143], ["Si", 0.8333, 0.3333, 0.1143], ["Si", 0.0, 0.6667, 0.1143], ["Si", 0.0, 0.1667, 0.1143], ["C", 0.1667, 0.6667, 0.1287], ["C", 0.3333, 0.0, 0.1287], ["C", 0.1667, 0.1667, 0.1287], ["C", 0.3333, 0.5, 0.1287], ["C", 0.5, 0.8333, 0.1287], ["C", 0.5, 0.3333, 0.1287], ["C", 0.6667, 0.6667, 0.1287], ["C", 0.8333, 0.0, 0.1287], ["C", 0.6667, 0.1667, 0.1287], ["C", 0.8333, 0.5, 0.1287], ["C", 0.0, 0.8333, 0.1287], ["C", 0.0, 0.3333, 0.1287], ["Si", 0.1667, 0.6667, 0.1715], ["Si", 0.3333, 0.0, 0.1715], ["Si", 0.1667, 0.1667, 0.1715], ["Si", 0.3333, 0.5, 0.1715], ["Si", 0.5, 0.8333, 0.1715], ["Si", 0.5, 0.3333, 0.1715], ["Si", 0.6667, 0.6667, 0.1715], ["Si", 0.8333, 0.0, 0.1715], ["Si", 0.6667, 0.1667, 0.1715], ["Si", 0.8333, 0.5, 0.1715], ["Si", 0.0, 0.8333, 0.1715], ["Si", 0.0, 0.3333, 0.1715], ["C", 1.0, 0.5, 0.1857], ["C", 0.1667, 0.8333, 0.1857], ["C", 0.0, 0.0, 0.1857], ["C", 0.1667, 0.3333, 0.1857], ["C", 0.3333, 0.6667, 0.1857], ["C", 0.3333, 0.1667, 0.1857], ["C", 0.5, 0.5, 0.1857], ["C", 0.6667, 0.8333, 0.1857], ["C", 0.5, 1.0, 0.1857], ["C", 0.6667, 0.3333, 0.1857], ["C", 0.8333, 0.6667, 0.1857], ["C", 0.8333, 0.1667, 0.1857], ["Si", 1.0, 0.5, 0.2287], ["Si", 0.1667, 0.8333, 0.2287], ["Si", 0.0, 0.0, 0.2287], ["Si", 0.1667, 0.3333, 0.2287], ["Si", 0.3333, 0.6667, 0.2287], ["Si", 0.3333, 0.1667, 0.2287], ["Si", 0.5, 0.5, 0.2287], ["Si", 0.6667, 0.8333, 0.2287], ["Si", 0.5, 1.0, 0.2287], ["Si", 0.6667, 0.3333, 0.2287], ["Si", 0.8333, 0.6667, 0.2287], ["Si", 0.8333, 0.1667, 0.2287], ["C", 0.1667, 0.6667, 0.243], ["C", 0.3333, 0.0, 0.243], ["C", 0.1667, 0.1667, 0.243], ["C", 0.3333, 0.5, 0.243], ["C", 0.5, 0.8333, 0.243], ["C", 0.5, 0.3333, 0.243], ["C", 0.6667, 0.6667, 0.243], ["C", 0.8333, 0.0, 0.243], ["C", 0.6667, 0.1667, 0.243], ["C", 0.8333, 0.5, 0.243], ["C", 0.0, 0.8333, 0.243], ["C", 0.0, 0.3333, 0.243], ["H", 0.1667, 0.6667, 0.2673], ["H", 0.3333, 0.0, 0.2673], ["H", 0.1667, 0.1667, 0.2673], ["H", 0.3333, 0.5, 0.2673], ["H", 0.5, 0.8333, 0.2673], ["H", 0.5, 0.3333, 0.2673], ["H", 0.6667, 0.6667, 0.2673], ["H", 0.8333, 0.0, 0.2673], ["H", 0.6667, 0.1667, 0.2673], ["H", 0.8333, 0.5, 0.2673], ["H", 0.0, 0.8333, 0.2673], ["H", 0.0, 0.3333, 0.2673], ["N", 0.0605, 0.7177, 0.7207], ["N", 0.155, 0.1898, 0.8332], ["Hf", 0.5629, 0.5875, 0.8157], ["Sc", 0.3293, 0.8136, 0.684], ["N", 0.7427, 0.9278, 0.7208], ["Hf", 0.4492, 0.6637, 0.8764], ["O", 0.3332, 0.4851, 0.9016], ["Sc", 0.4185, 0.007, 0.7491], ["O", 0.6159, 0.8118, 0.9062], ["O", 0.9433, 0.4452, 0.7699], ["O", 0.1314, 0.2527, 0.7581], ["Sc", 0.2505, 0.1669, 0.7413], ["N", 0.8546, 0.2265, 0.7186], ["O", 0.8445, 0.1738, 0.6593], ["O", 0.0313, 0.8759, 0.7904], ["N", 0.0109, 0.5211, 0.9586], ["O", 0.995, 0.9893, 0.6602], ["N", 0.3018, 0.8162, 0.7717], ["N", 0.8267, 0.1663, 0.9615], ["Sc", 0.3297, 0.6978, 0.8124], ["O", 0.4899, 0.4728, 0.6602], ["N", 0.9928, 0.003, 0.9589], ["N", 0.351, 0.5471, 0.838], ["O", 0.9826, 0.4989, 0.6615], ["O", 0.7703, 0.6563, 0.8021], ["Hf", 0.8197, 0.8346, 0.6885], ["O", 0.4729, 0.3204, 0.9002], ["Hf", 0.9371, 0.6933, 0.8297], ["Sc", 0.3624, 0.9213, 0.8785], ["Sc", 0.1765, 0.5377, 0.9313], ["O", 0.1783, 0.8501, 0.9634], ["O", 0.7604, 0.6146, 0.9089], ["N", 0.8321, 0.6807, 0.6618], ["Hf", 0.9887, 0.169, 0.9354], ["O", 0.487, 0.9163, 0.7169], ["O", 0.8398, 0.5123, 0.8529], ["O", 0.3292, 0.1082, 0.7769], ["Sc", 0.8481, 0.5527, 0.6914], ["Sc", 0.96, 0.0076, 0.8176], ["O", 0.697, 0.1469, 0.8461], ["O", 0.4852, 0.6273, 0.7289], ["Sc", 0.5599, 0.8194, 0.7468], ["Sc", 0.6999, 0.1945, 0.9317], ["O", 0.0693, 0.4325, 0.8934], ["Hf", 0.9634, 0.7988, 0.7462], ["Hf", 0.3589, 0.3519, 0.9321], ["O", 0.2138, 0.5274, 0.7829], ["N", 0.3518, 0.6717, 0.6611], ["Sc", 0.8381, 0.5191, 0.9392], ["Sc", 0.1789, 0.3733, 0.8618], ["Sc", 0.0326, 0.3293, 0.7945], ["Sc", 0.8785, 0.3401, 0.8702], ["Sc", 0.674, 0.0216, 0.8097], ["Sc", 0.1638, 0.9931, 0.9385], ["Sc", 0.3639, 0.2509, 0.814], ["Sc", 0.3525, 0.5128, 0.6864], ["Hf", 0.5808, 0.4995, 0.7405], ["O", 0.6088, 0.1009, 0.7712], ["Sc", 0.1614, 0.9866, 0.6842], ["N", 0.87, 0.1034, 0.786], ["Hf", 0.9173, 0.0978, 0.7412], ["O", 0.3375, 0.6805, 0.9633], ["O", 0.3167, 0.1543, 0.6579], ["N", 0.3874, 0.3576, 0.7177], ["O", 0.1818, 0.8428, 0.6587], ["O", 0.8301, 0.6758, 0.965], ["O", 0.5342, 0.3926, 0.836], ["N", 0.7773, 0.6745, 0.7235], ["N", 0.1694, 0.3467, 0.9571], ["O", 0.4681, 0.8463, 0.8499], ["O", 0.1433, 0.7268, 0.8262], ["Hf", 0.1304, 0.6126, 0.7493], ["O", 0.6792, 0.338, 0.9625], ["O", 0.0168, 0.3648, 0.8361], ["O", 0.7745, 0.948, 0.8395], ["O", 0.6697, 0.3466, 0.6615], ["O", 0.501, 0.9958, 0.6601], ["O", 0.2054, 0.9348, 0.8982], ["O", 0.331, 0.7388, 0.904], ["O", 0.9918, 0.8789, 0.8502], ["O", 0.547, 0.7703, 0.7931], ["O", 0.6807, 0.859, 0.6603], ["Sc", 0.2988, 0.4575, 0.7516], ["O", 0.3293, 0.1734, 0.9613], ["Sc", 0.1683, 0.0572, 0.8688], ["Sc", 0.6853, 0.6998, 0.9387], ["N", 0.8488, 0.1551, 0.9], ["O", 0.6622, 0.3715, 0.7241], ["O", 0.326, 0.0488, 0.8412], ["N", 0.0336, 0.9892, 0.7231], ["Sc", 0.4814, 0.2855, 0.6858], ["Hf", 0.6473, 0.4603, 0.8774], ["Hf", 0.6969, 1.0, 0.8765], ["O", 0.756, 0.3663, 0.9035], ["O", 0.6471, 0.8376, 0.9646], ["O", 0.6169, 0.6334, 0.8618], ["N", 0.5116, 0.5142, 0.9586], ["Sc", 0.0131, 0.3561, 0.686], ["O", 0.3399, 0.0756, 0.7128], ["Sc", 0.2314, 0.9193, 0.8039], ["O", 0.5384, 0.02, 0.9069], ["Sc", 0.7617, 0.2886, 0.7506], ["Sc", 0.4864, 0.8459, 0.938], ["Sc", 0.6823, 0.0373, 0.689], ["N", 0.1852, 0.5102, 0.7176], ["N", 0.4619, 0.4395, 0.7798], ["O", 0.1572, 0.1666, 0.9067], ["O", 0.1706, 0.3474, 0.6608]]}, "structure_after_r2scan": {"lattice_angstrom": [[9.228, 5.328, 0.0], [-9.228, 5.328, 0.0], [0.0, 0.0, 44.044]], "sites_fractional": [["Si", 0.9952, 0.4979, 0.6236], ["Si", 0.1661, 0.8301, 0.6208], ["Si", 0.9955, 0.9966, 0.6216], ["Si", 0.166, 0.3333, 0.6226], ["Si", 0.3352, 0.6643, 0.6233], ["Si", 0.3285, 0.1623, 0.6202], ["Si", 0.4978, 0.4937, 0.6234], ["Si", 0.6656, 0.8336, 0.6224], ["Si", 0.5009, 0.9998, 0.622], ["Si", 0.6665, 0.3339, 0.6235], ["Si", 0.8333, 0.6665, 0.6231], ["Si", 0.8334, 0.1658, 0.6219], ["C", 0.165, 0.6626, 0.6088], ["C", 0.3331, 0.9976, 0.6074], ["C", 0.1626, 0.1651, 0.6081], ["C", 0.3334, 0.4973, 0.6083], ["C", 0.4999, 0.8331, 0.608], ["C", 0.4985, 0.3293, 0.6081], ["C", 0.6642, 0.6647, 0.6093], ["C", 0.8317, 0.9987, 0.6076], ["C", 0.6669, 0.1674, 0.6086], ["C", 0.8316, 0.4992, 0.6084], ["C", 0.0001, 0.8325, 0.6077], ["C", 0.9996, 0.3336, 0.6085], ["Si", 0.166, 0.6653, 0.5655], ["Si", 0.3336, 0.9994, 0.5647], ["Si", 0.1656, 0.1666, 0.565], ["Si", 0.3335, 0.4996, 0.5654], ["Si", 0.5001, 0.8331, 0.5652], ["Si", 0.5001, 0.3329, 0.5652], ["Si", 0.6658, 0.6661, 0.5657], ["Si", 0.8329, 0.9997, 0.5649], ["Si", 0.6666, 0.167, 0.5654], ["Si", 0.833, 0.4997, 0.5655], ["Si", 0.9998, 0.8329, 0.565], ["Si", 0.0001, 0.3338, 0.5654], ["C", 0.1667, 0.5, 0.5509], ["C", 0.3333, 0.8333, 0.5509], ["C", 0.1667, 1.0, 0.5509], ["C", 0.3333, 0.3333, 0.5509], ["C", 0.5, 0.6667, 0.5509], ["C", 0.5, 0.1667, 0.5509], ["C", 0.6667, 0.5, 0.5509], ["C", 0.8333, 0.8333, 0.5509], ["C", 0.6667, 1.0, 0.5509], ["C", 0.8333, 0.3333, 0.5509], ["C", 0.0, 0.6667, 0.5509], ["C", 0.0, 0.1667, 0.5509], ["Si", 0.1667, 0.5, 0.5079], ["Si", 0.3333, 0.8333, 0.5079], ["Si", 0.1667, 1.0, 0.5079], ["Si", 0.3333, 0.3333, 0.5079], ["Si", 0.5, 0.6667, 0.5079], ["Si", 0.5, 0.1667, 0.5079], ["Si", 0.6667, 0.5, 0.5079], ["Si", 0.8333, 0.8333, 0.5079], ["Si", 0.6667, 1.0, 0.5079], ["Si", 0.8333, 0.3333, 0.5079], ["Si", 0.0, 0.6667, 0.5079], ["Si", 0.0, 0.1667, 0.5079], ["C", 0.1667, 0.6667, 0.4935], ["C", 0.3333, 0.0, 0.4935], ["C", 0.1667, 0.1667, 0.4935], ["C", 0.3333, 0.5, 0.4935], ["C", 0.5, 0.8333, 0.4935], ["C", 0.5, 0.3333, 0.4935], ["C", 0.6667, 0.6667, 0.4935], ["C", 0.8333, 0.0, 0.4935], ["C", 0.6667, 0.1667, 0.4935], ["C", 0.8333, 0.5, 0.4935], ["C", 0.0, 0.8333, 0.4935], ["C", 0.0, 0.3333, 0.4935], ["Si", 0.1667, 0.6667, 0.4507], ["Si", 0.3333, 0.0, 0.4507], ["Si", 0.1667, 0.1667, 0.4507], ["Si", 0.3333, 0.5, 0.4507], ["Si", 0.5, 0.8333, 0.4507], ["Si", 0.5, 0.3333, 0.4507], ["Si", 0.6667, 0.6667, 0.4507], ["Si", 0.8333, 0.0, 0.4507], ["Si", 0.6667, 0.1667, 0.4507], ["Si", 0.8333, 0.5, 0.4507], ["Si", 0.0, 0.8333, 0.4507], ["Si", 0.0, 0.3333, 0.4507], ["C", 1.0, 0.5, 0.4365], ["C", 0.1667, 0.8333, 0.4365], ["C", 0.0, 0.0, 0.4365], ["C", 0.1667, 0.3333, 0.4365], ["C", 0.3333, 0.6667, 0.4365], ["C", 0.3333, 0.1667, 0.4365], ["C", 0.5, 0.5, 0.4365], ["C", 0.6667, 0.8333, 0.4365], ["C", 0.5, 1.0, 0.4365], ["C", 0.6667, 0.3333, 0.4365], ["C", 0.8333, 0.6667, 0.4365], ["C", 0.8333, 0.1667, 0.4365], ["Si", 1.0, 0.5, 0.3935], ["Si", 0.1667, 0.8333, 0.3935], ["Si", 0.0, 0.0, 0.3935], ["Si", 0.1667, 0.3333, 0.3935], ["Si", 0.3333, 0.6667, 0.3935], ["Si", 0.3333, 0.1667, 0.3935], ["Si", 0.5, 0.5, 0.3935], ["Si", 0.6667, 0.8333, 0.3935], ["Si", 0.5, 1.0, 0.3935], ["Si", 0.6667, 0.3333, 0.3935], ["Si", 0.8333, 0.6667, 0.3935], ["Si", 0.8333, 0.1667, 0.3935], ["C", 0.1667, 0.6667, 0.3792], ["C", 0.3333, 0.0, 0.3792], ["C", 0.1667, 0.1667, 0.3792], ["C", 0.3333, 0.5, 0.3792], ["C", 0.5, 0.8333, 0.3792], ["C", 0.5, 0.3333, 0.3792], ["C", 0.6667, 0.6667, 0.3792], ["C", 0.8333, 0.0, 0.3792], ["C", 0.6667, 0.1667, 0.3792], ["C", 0.8333, 0.5, 0.3792], ["C", 0.0, 0.8333, 0.3792], ["C", 0.0, 0.3333, 0.3792], ["H", 0.1667, 0.6667, 0.3549], ["H", 0.3333, 0.0, 0.3549], ["H", 0.1667, 0.1667, 0.3549], ["H", 0.3333, 0.5, 0.3549], ["H", 0.5, 0.8333, 0.3549], ["H", 0.5, 0.3333, 0.3549], ["H", 0.6667, 0.6667, 0.3549], ["H", 0.8333, 0.0, 0.3549], ["H", 0.6667, 0.1667, 0.3549], ["H", 0.8333, 0.5, 0.3549], ["H", 0.0, 0.8333, 0.3549], ["H", 0.0, 0.3333, 0.3549], ["Si", 0.0033, 0.5017, 0.9969], ["Si", 0.1674, 0.8319, 0.0001], ["Si", 0.9981, 0.9992, 0.9973], ["Si", 0.1679, 0.3353, 0.9967], ["Si", 0.3303, 0.6651, 0.0004], ["Si", 0.3334, 0.1699, 0.9996], ["Si", 0.5033, 0.504, 0.9975], ["Si", 0.6674, 0.8364, 0.0008], ["Si", 0.5004, 0.0023, 0.0092], ["Si", 0.6676, 0.3339, 0.9995], ["Si", 0.836, 0.6688, 0.0016], ["Si", 0.836, 0.167, 0.9988], ["C", 0.1668, 0.6668, 0.0144], ["C", 0.3333, 0.0029, 0.0145], ["C", 0.1663, 0.1674, 0.013], ["C", 0.335, 0.5007, 0.0131], ["C", 0.4985, 0.8333, 0.0148], ["C", 0.5012, 0.3351, 0.0131], ["C", 0.6675, 0.6691, 0.0142], ["C", 0.8338, 0.0005, 0.0141], ["C", 0.6688, 0.1686, 0.0145], ["C", 0.8344, 0.4996, 0.0137], ["C", 0.0024, 0.8356, 0.0142], ["C", 0.0021, 0.335, 0.013], ["Si", 0.1654, 0.6653, 0.0568], ["Si", 0.3325, 0.0006, 0.0581], ["Si", 0.1661, 0.1673, 0.0561], ["Si", 0.3327, 0.499, 0.0562], ["Si", 0.4996, 0.8326, 0.0583], ["Si", 0.5, 0.3344, 0.0564], ["Si", 0.6667, 0.6668, 0.0569], ["Si", 0.8347, 0.0002, 0.0567], ["Si", 0.6679, 0.1678, 0.058], ["Si", 0.8339, 0.4998, 0.0566], ["Si", 0.0002, 0.8338, 0.0568], ["Si", 0.0012, 0.3338, 0.056], ["C", 0.1667, 0.5, 0.0713], ["C", 0.3333, 0.8333, 0.0713], ["C", 0.1667, 1.0, 0.0713], ["C", 0.3333, 0.3333, 0.0713], ["C", 0.5, 0.6667, 0.0713], ["C", 0.5, 0.1667, 0.0713], ["C", 0.6667, 0.5, 0.0713], ["C", 0.8333, 0.8333, 0.0713], ["C", 0.6667, 1.0, 0.0713], ["C", 0.8333, 0.3333, 0.0713], ["C", 0.0, 0.6667, 0.0713], ["C", 0.0, 0.1667, 0.0713], ["Si", 0.1667, 0.5, 0.1143], ["Si", 0.3333, 0.8333, 0.1143], ["Si", 0.1667, 1.0, 0.1143], ["Si", 0.3333, 0.3333, 0.1143], ["Si", 0.5, 0.6667, 0.1143], ["Si", 0.5, 0.1667, 0.1143], ["Si", 0.6667, 0.5, 0.1143], ["Si", 0.8333, 0.8333, 0.1143], ["Si", 0.6667, 1.0, 0.1143], ["Si", 0.8333, 0.3333, 0.1143], ["Si", 0.0, 0.6667, 0.1143], ["Si", 0.0, 0.1667, 0.1143], ["C", 0.1667, 0.6667, 0.1287], ["C", 0.3333, 0.0, 0.1287], ["C", 0.1667, 0.1667, 0.1287], ["C", 0.3333, 0.5, 0.1287], ["C", 0.5, 0.8333, 0.1287], ["C", 0.5, 0.3333, 0.1287], ["C", 0.6667, 0.6667, 0.1287], ["C", 0.8333, 0.0, 0.1287], ["C", 0.6667, 0.1667, 0.1287], ["C", 0.8333, 0.5, 0.1287], ["C", 0.0, 0.8333, 0.1287], ["C", 0.0, 0.3333, 0.1287], ["Si", 0.1667, 0.6667, 0.1715], ["Si", 0.3333, 0.0, 0.1715], ["Si", 0.1667, 0.1667, 0.1715], ["Si", 0.3333, 0.5, 0.1715], ["Si", 0.5, 0.8333, 0.1715], ["Si", 0.5, 0.3333, 0.1715], ["Si", 0.6667, 0.6667, 0.1715], ["Si", 0.8333, 0.0, 0.1715], ["Si", 0.6667, 0.1667, 0.1715], ["Si", 0.8333, 0.5, 0.1715], ["Si", 0.0, 0.8333, 0.1715], ["Si", 0.0, 0.3333, 0.1715], ["C", 1.0, 0.5, 0.1857], ["C", 0.1667, 0.8333, 0.1857], ["C", 0.0, 0.0, 0.1857], ["C", 0.1667, 0.3333, 0.1857], ["C", 0.3333, 0.6667, 0.1857], ["C", 0.3333, 0.1667, 0.1857], ["C", 0.5, 0.5, 0.1857], ["C", 0.6667, 0.8333, 0.1857], ["C", 0.5, 1.0, 0.1857], ["C", 0.6667, 0.3333, 0.1857], ["C", 0.8333, 0.6667, 0.1857], ["C", 0.8333, 0.1667, 0.1857], ["Si", 1.0, 0.5, 0.2287], ["Si", 0.1667, 0.8333, 0.2287], ["Si", 0.0, 0.0, 0.2287], ["Si", 0.1667, 0.3333, 0.2287], ["Si", 0.3333, 0.6667, 0.2287], ["Si", 0.3333, 0.1667, 0.2287], ["Si", 0.5, 0.5, 0.2287], ["Si", 0.6667, 0.8333, 0.2287], ["Si", 0.5, 1.0, 0.2287], ["Si", 0.6667, 0.3333, 0.2287], ["Si", 0.8333, 0.6667, 0.2287], ["Si", 0.8333, 0.1667, 0.2287], ["C", 0.1667, 0.6667, 0.243], ["C", 0.3333, 0.0, 0.243], ["C", 0.1667, 0.1667, 0.243], ["C", 0.3333, 0.5, 0.243], ["C", 0.5, 0.8333, 0.243], ["C", 0.5, 0.3333, 0.243], ["C", 0.6667, 0.6667, 0.243], ["C", 0.8333, 0.0, 0.243], ["C", 0.6667, 0.1667, 0.243], ["C", 0.8333, 0.5, 0.243], ["C", 0.0, 0.8333, 0.243], ["C", 0.0, 0.3333, 0.243], ["H", 0.1667, 0.6667, 0.2673], ["H", 0.3333, 0.0, 0.2673], ["H", 0.1667, 0.1667, 0.2673], ["H", 0.3333, 0.5, 0.2673], ["H", 0.5, 0.8333, 0.2673], ["H", 0.5, 0.3333, 0.2673], ["H", 0.6667, 0.6667, 0.2673], ["H", 0.8333, 0.0, 0.2673], ["H", 0.6667, 0.1667, 0.2673], ["H", 0.8333, 0.5, 0.2673], ["H", 0.0, 0.8333, 0.2673], ["H", 0.0, 0.3333, 0.2673], ["N", 0.0111, 0.654, 0.7261], ["N", 0.1547, 0.1622, 0.8328], ["Hf", 0.5593, 0.5595, 0.8141], ["Sc", 0.3353, 0.822, 0.6828], ["N", 0.7298, 0.9028, 0.7218], ["Hf", 0.4516, 0.6384, 0.8746], ["O", 0.3378, 0.4658, 0.9007], ["Sc", 0.419, 0.9871, 0.7492], ["O", 0.6146, 0.7869, 0.9049], ["O", 0.9381, 0.4075, 0.7731], ["O", 0.1219, 0.2174, 0.7582], ["Sc", 0.2347, 0.1269, 0.7415], ["N", 0.8488, 0.2009, 0.7191], ["O", 0.8374, 0.1662, 0.6591], ["O", 0.0297, 0.858, 0.7894], ["N", 0.0113, 0.5123, 0.9583], ["O", 0.9882, 0.9852, 0.6595], ["N", 0.3043, 0.7908, 0.7704], ["N", 0.8278, 0.1594, 0.9608], ["Sc", 0.328, 0.6691, 0.8114], ["O", 0.4857, 0.4686, 0.6605], ["N", 0.9968, 0.0006, 0.9583], ["N", 0.3529, 0.5196, 0.8371], ["O", 0.9773, 0.4863, 0.6615], ["O", 0.7721, 0.6275, 0.7951], ["Hf", 0.8133, 0.8171, 0.6888], ["O", 0.4781, 0.3033, 0.9012], ["Hf", 0.9305, 0.6625, 0.827], ["Sc", 0.3587, 0.8976, 0.8785], ["Sc", 0.1745, 0.5201, 0.9322], ["O", 0.1871, 0.8507, 0.9639], ["O", 0.7543, 0.5958, 0.9086], ["N", 0.8389, 0.6759, 0.6616], ["Hf", 0.991, 0.1655, 0.9342], ["O", 0.4852, 0.9002, 0.7161], ["O", 0.8363, 0.4865, 0.8514], ["O", 0.3255, 0.0803, 0.7767], ["Sc", 0.8322, 0.5314, 0.6908], ["Sc", 0.9591, 0.9818, 0.8172], ["O", 0.6946, 0.1222, 0.8457], ["O", 0.4682, 0.5952, 0.7289], ["Sc", 0.5436, 0.7893, 0.7462], ["Sc", 0.6993, 0.1797, 0.9302], ["O", 0.0644, 0.388, 0.8968], ["Hf", 0.9259, 0.7527, 0.7484], ["Hf", 0.3656, 0.3418, 0.9327], ["O", 0.2105, 0.4963, 0.7833], ["N", 0.3455, 0.6668, 0.6617], ["Sc", 0.8346, 0.5038, 0.9394], ["Sc", 0.1803, 0.3391, 0.8639], ["Sc", 0.0306, 0.3002, 0.7963], ["Sc", 0.8789, 0.3142, 0.8704], ["Sc", 0.6689, 0.9924, 0.8092], ["Sc", 0.1654, 0.9867, 0.9384], ["Sc", 0.3622, 0.2257, 0.8134], ["Sc", 0.3456, 0.5039, 0.6861], ["Hf", 0.5655, 0.4663, 0.7401], ["O", 0.6078, 0.0762, 0.7715], ["Sc", 0.1508, 0.9805, 0.6823], ["N", 0.8669, 0.0752, 0.7869], ["Hf", 0.9073, 0.0694, 0.7419], ["O", 0.3349, 0.674, 0.9632], ["O", 0.3114, 0.1471, 0.6575], ["N", 0.3727, 0.3219, 0.7176], ["O", 0.1762, 0.8362, 0.6588], ["O", 0.8343, 0.6677, 0.9645], ["O", 0.5345, 0.3668, 0.8354], ["N", 0.7505, 0.6434, 0.7211], ["N", 0.1742, 0.3392, 0.957], ["O", 0.4659, 0.8221, 0.8492], ["O", 0.13, 0.6893, 0.8221], ["Hf", 0.1196, 0.5808, 0.7512], ["O", 0.6756, 0.3237, 0.9623], ["O", 0.0222, 0.3381, 0.8383], ["O", 0.7746, 0.9226, 0.8399], ["O", 0.6643, 0.3407, 0.6612], ["O", 0.5019, 0.9976, 0.6598], ["O", 0.2059, 0.9156, 0.8989], ["O", 0.328, 0.712, 0.9023], ["O", 0.9899, 0.8461, 0.8488], ["O", 0.5454, 0.7426, 0.7927], ["O", 0.6795, 0.8521, 0.6603], ["Sc", 0.2838, 0.4211, 0.7505], ["O", 0.3307, 0.1657, 0.9616], ["Sc", 0.1618, 0.0261, 0.8682], ["Sc", 0.6903, 0.6902, 0.9386], ["N", 0.8365, 0.1304, 0.9], ["O", 0.648, 0.3381, 0.7245], ["O", 0.319, 0.013, 0.8413], ["N", 0.0158, 0.9503, 0.7222], ["Sc", 0.4745, 0.2574, 0.6865], ["Hf", 0.6486, 0.4401, 0.877], ["Hf", 0.693, 0.975, 0.8753], ["O", 0.7627, 0.3538, 0.9032], ["O", 0.645, 0.8297, 0.9639], ["O", 0.6228, 0.6129, 0.8592], ["N", 0.5137, 0.5078, 0.9584], ["Sc", 0.0052, 0.3408, 0.686], ["O", 0.3271, 0.041, 0.7116], ["Sc", 0.2252, 0.8908, 0.8031], ["O", 0.5318, 0.9959, 0.9084], ["Sc", 0.7584, 0.2659, 0.7513], ["Sc", 0.4839, 0.8179, 0.935], ["Sc", 0.6811, 0.0226, 0.6894], ["N", 0.1718, 0.4814, 0.7185], ["N", 0.4507, 0.4081, 0.7799], ["O", 0.156, 0.1524, 0.9045], ["O", 0.1651, 0.3395, 0.6604]]}, "definitions": "The barrier for holes is the channel's valence edge less the insulator's, and that for electrons is the insulator's conduction edge less the channel's. By our own rule, the glass's valence edge passes over one filled level for every 20 anions, which in oxides usually puts it 0.2 to 0.7 eV under the highest, and with nitrogen can put it further. Its conduction edge passes over up to as many empty levels that are spread over fewer than ten atoms.", "run_times": ["r²SCAN and HSE06 on the channel's crystal (8 atoms): 8 s on 16 vCPUs (Intel Xeon).", "melt, quench and vibrations of the glass with PET-MAD, 6 runs (107 atoms): 1,738 to 2,647 s each on 4 vCPUs (AMD EPYC).", "r²SCAN relaxation of the glass in the DFT code, 6 runs (107 atoms): 257 to 616 s each on 16 vCPUs (Intel Xeon).", "levels of the glass in the DFT code, once with HSE06 and twice with dielectric-dependent PBE0, 6 runs (107 atoms): 509 to 854 s each on 16 vCPUs (Intel Xeon).", "melt and quench of the insulator on the channel with PET-MAD, 10 runs (276 atoms): 766 to 2,178 s each on 16 vCPUs (AMD EPYC, Intel Xeon).", "r²SCAN relaxation of the stack in the DFT code, 10 runs (372 atoms): 337 to 952 s each on 16 vCPUs (Intel Xeon)."]}